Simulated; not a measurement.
{"formula": "Ca2FeRuB2", "space_group": "P-4m2", "property": "relaxed structure and formation energy", "method": {"name": "r²SCAN+rVV10", "program": "dft", "known_error": "On layered crystals in our tests, it missed measured formation enthalpies by 0.08 eV per atom and volumes by 1.9% on average. Its competing phases and elements may have used any of our builds. Put on one zero, their energies agreed within 0.13 meV per atom in nine of ten, but about one magnetic run in fifty ended in another state."}, "notes": ["A learned potential took the relaxation's first steps, and DFT finished it. No distortion of lower symmetry was looked for, except any that an order of spins or orbitals brings, so the crystal may be unstable against one.", "The hull is built from a list of measured and predicted phases of these elements, in the same method. Most of those were relaxed by a learned potential and then loosely by DFT, which in a few left the potential's cell as it was.", "In our tests the cohesive energies of 22 transition metals missed by 0.4 eV per atom on average, and a compound carries its elements' errors in proportion.", "The states at the Fermi level are averaged over about 0.1 eV.", "Our list of phases has no other structure of this formula, so none was compared.", "r²SCAN puts the magnetic metals Cr, Fe and Co too low in energy beside many of their compounds, so one that has been made can seem unstable, most of all where that element is among its competing phases. In our tests, the formation energies of CoSb, Co₂P, Zr₂Co, HfCo₂, FeGe, FeSi and Cr₃Si lay about 0.1 to 0.2 eV per atom above measured ones, but those of Pt's alloys with Cr or Fe (CrPt₃, FePt, FePt₃ and Fe₃Pt) lay about as far below.", "r²SCAN+rVV10 can give a metal moments that are too large, or that the real one lacks, and can choose the wrong order."], "structure": {"cell": {"a": 3.715, "c": 8.16}, "sites": [["Ca", "2g", 0, 0.5, 0.3001], ["Fe", "1a", 0, 0, 0], ["Ru", "1b", 0.5, 0.5, 0], ["B", "2g", 0, 0.5, 0.8871]], "relaxed_in": "r²SCAN+rVV10", "before_relaxation": {"source": "a calculated one, made by putting other elements into a structure from the Materials Project or the Crystallography Open Database and relaxing it with the learned potential PET-OMat", "space_group": "P-4m2", "cell": {"a": 3.831, "c": 8.322}, "sites": [["Ca", "2g", 0, 0.5, 0.2779], ["Fe", "1a", 0, 0, 0], ["Ru", "1b", 0.5, 0.5, 0], ["B", "2g", 0, 0.5, 0.9086]]}}, "values": {"formation_energy_eV_per_atom": -0.236, "energy_above_hull_meV_per_atom": 55, "cohesive_energy_eV_per_atom": 5.01, "band_gap_eV": 0.0, "states_at_fermi_level_per_eV_per_atom": 0.33, "unenhanced_sommerfeld_coefficient_mJ_per_K2_per_mol_of_atoms": 0.78, "density_g_per_cm3": 3.81, "volume_Å3_per_atom": 18.77, "magnetic_order": "ferromagnetic", "kind_of_order_is_decided_in_this_method": true, "net_moment_μB_per_formula_unit": 1.99, "dimensions_of_bonding": 2, "is_polar": false, "nearest_neighbours_Å": {"Fe–B": 2.07, "Ru–B": 2.07, "Ca–B": 3.04}, "neighbours": {"Ca": "5 B (4 at 3.04 and 1 at 3.37 Å), 2 Fe at 3.07 Å, 2 Ru at 3.07 Å and 4 Ca at 3.72 Å", "Fe": "4 B at 2.07 Å, 4 Ru at 2.63 Å and 4 Ca at 3.07 Å [FeB₄ tetrahedron, angles 101 to 127°]", "Ru": "4 B at 2.07 Å, 4 Fe at 2.63 Å and 4 Ca at 3.07 Å [RuB₄ tetrahedron, angles 101 to 127°]", "B": "2 Fe at 2.07 Å, 2 Ru at 2.07 Å and 4 Ca at 3.04 Å"}, "shortest_distances_of_other_pairs_Å": {"Fe–Fe": 3.72, "Ru–Ru": 3.72}, "lowest_mixture_of_other_formulas": [{"formula": "Ca2Ru3B5", "space_group": "C2", "share_of_atoms": 0.556, "formation_energy_eV_per_atom": -0.446, "structure_is_by_analogy": true}, {"formula": "Ca", "share_of_atoms": 0.222}, {"formula": "Fe2B", "space_group": "I4/mcm", "share_of_atoms": 0.167, "formation_energy_eV_per_atom": -0.257, "structure_is_from": "the Materials Project"}, {"formula": "Fe", "share_of_atoms": 0.056}], "energy_above_that_mixture_meV_per_atom": 55}, "notes_on_the_results": {"notes": ["The strongest bonds, judged by their lengths, form layers, and the shortest contact between those is Ca–Ca at 4.19 Å.", "The formation energy is relative to fcc Ca, ferromagnetic bcc Fe, hcp Ru and α-rhombohedral B."]}, "run_times": {"relaxation_and_ground_state": ["r²SCAN+rVV10 single point, 9 runs (6 atoms): from 8 s (384 k-points, light settings) to 19 s (500 k-points, spin-polarised, light settings) on 4 vCPUs (AMD EPYC), summing to 2.4 min.", "r²SCAN+rVV10 single point, 9 runs (spin-polarised, light settings): from 8 s (12 atoms, 243 k-points) to 32 s (24 atoms, 96 k-points) on 16 vCPUs (AMD EPYC), summing to 2.1 min.", "r²SCAN+rVV10 relaxation, 4 runs (spin-polarised): from 22 s (6 atoms, 294 k-points, 9 steps) to 30 s (6 atoms, 784 k-points, 7 steps) on 16 vCPUs (AMD EPYC), summing to 1.8 min.", "r²SCAN+rVV10 single point with band energies (6 atoms, 784 k-points, bands at 198 k-points, spin-polarised): 17 s on 16 vCPUs (AMD EPYC).", "Together these used 77 vCPU-minutes."]}}